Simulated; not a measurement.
{"material": "amorphous Si₈₈Mg₁₂ oxynitride with 77% N", "family": "silicate glasses and oxynitrides", "design": {"base": "Si", "second": "Mg", "second_percent": 12, "third": null, "third_percent": 0, "fourth": null, "fourth_percent": 0, "nitrogen": 77}, "nominal_atomic_percent": {"Mg": 5.09, "N": 44.34, "O": 13.24, "Si": 37.33}, "method": "One cell of this glass, which learned potentials quenched from the melt and DFT then relaxed. One cell's values scatter about the glass's. Springs kept the hot anions from pairing. So fast a quench leaves more disorder than a real glass has, and the composition may really crystallise or unmix. VASP then calculated the cells in r²SCAN+rVV10 at one k-point, without spin. A cell counts as relaxed if no force is over 0.15 eV/Å. A learned potential proposes how the ions follow a strain or a field, and directions in which it slides are pinned. That can leave one cell's modulus a fifth too high. The moduli are Voigt's averages, an upper bound. Neighbours are counted within 1.32 times the cation's usual distance to its three nearest anions, and their means are over the cations. The mean bond length averages each kind of bond's median. The formation energy is from the elements' crystals and molecules, whose runs had their own cutoff and k-meshes, with no correction. The electrons' responses are plain r²SCAN's. The spectrum is of independent electrons on a finer mesh, with the empty bands raised by HSE06's shift. Tauc's line is fitted where α is 30,000 to 200,000 per cm, and no gap is given where it ends well below the cells' lowest transitions. The index is at 633 nm, from ε∞ in a finite field, with that spectrum's dispersion.", "check_against_measurements": {"summary": "Against measurements on dense films and bulk glasses of oxides and oxynitrides, this method's mean error, and its root-mean-square error in a change, were: density 1% low and 5% (45 cases); Young's modulus 18% low and 21% (29 cases); index 1% high and 3% (34 cases); dielectric constant κ 3% low and 37% (76 cases); Tauc gap 13% low and 23% (31 cases, and 1 with no value). Over amorphous materials of all sorts, they were 1% high and 2% for 50 bond lengths, and 1% high and 13% for 53 coordination numbers. No formation energy or thermal conductivity was compared.", "properties": {"density": {"bar": "met", "least_change_taken_as_resolved": "12%"}, "Young's modulus": {"bar": "missed, with an error in a change of 21% (23% among films), against a bar of 11% and 64% for predicting no change", "least_change_taken_as_resolved": "26%"}, "refractive index": {"bar": "missed, with an error in a change of 4.1% among films, against a bar of 3.5% and 19% for predicting no change", "least_change_taken_as_resolved": "7%"}, "dielectric constant κ": {"bar": "missed, with an error in a change of 37% (45% among films), against a bar of 15% and 90% for predicting no change", "least_change_taken_as_resolved": "45%"}, "Tauc gap": {"bar": "missed, with an error in a change of 23%, against a bar of 9% and 39% for predicting no change", "least_change_taken_as_resolved": "26%"}, "mean bond length": {"bar": "missed, with an error in a change of 2.7% among films, against a bar of 2% and 22% for predicting no change", "least_change_taken_as_resolved": "4%"}, "mean coordination number": {"bar": "missed, with an error in a change of 13% (15% among films), against a bar of 10% and 69% for predicting no change", "least_change_taken_as_resolved": "17%"}}}, "atoms_in_the_cell": {"Mg": 5, "N": 44, "O": 13, "Si": 37}, "density_g_per_cm3": 2.993, "youngs_modulus_gpa": 207.363, "mean_coordination": 4.095, "mean_bond_length_angstrom": 1.778, "formation_energy_ev_per_atom": -1.46, "static_dielectric_constant": 8.749, "refractive_index": 1.945, "tauc_gap_ev": 4.605, "bulk_modulus_gpa": 137.458, "shear_modulus_gpa": 83.04, "electronic_dielectric_constant": 3.687, "hse06_gap_between_levels_at_gamma_ev": 4.175, "failures": [], "structure_from_the_learned_potential": {"cubic_cell_side_angstrom": 10.336, "positions_angstrom": {"Mg": [[10.264, 2.228, 9.281], [1.192, 4.861, 4.577], [4.715, 5.536, 8.669], [8.313, 1.314, 7.46], [2.086, 1.938, 2.016]], "N": [[4.762, 8.981, 8.135], [4.026, 1.962, 6.197], [1.418, 1.254, 6.956], [3.958, 8.142, 3.002], [8.732, 6.636, 3.055], [5.818, 3.046, 3.307], [8.248, 10.073, 0.983], [9.676, 2.995, 7.351], [4.87, 7.463, 5.555], [3.332, 0.81, 3.556], [6.919, 2.865, 5.782], [2.632, 9.925, 1.007], [3.926, 2.342, 1.438], [5.682, 0.299, 2.387], [10.272, 5.606, 1.064], [1.311, 7.289, 9.567], [6.623, 2.069, 0.556], [7.701, 0.812, 4.054], [5.222, 6.118, 2.835], [9.681, 4.92, 5.371], [4.943, 4.876, 6.612], [1.052, 3.67, 2.775], [6.392, 1.082, 7.727], [5.452, 0.297, 5.169], [0.035, 9.128, 0.533], [2.443, 6.201, 2.175], [0.731, 8.445, 7.036], [4.488, 3.905, 9.735], [3.012, 9.594, 6.125], [7.824, 5.348, 7.35], [0.187, 5.71, 8.071], [3.064, 6.874, 7.292], [4.331, 1.202, 9.412], [2.071, 9.849, 8.929], [6.967, 5.241, 4.591], [9.1, 10.154, 6.218], [10.151, 1.769, 4.608], [4.131, 7.392, 0.195], [8.475, 2.949, 2.851], [6.176, 6.816, 9.012], [7.299, 4.791, 1.569], [8.586, 8.262, 8.347], [9.617, 9.439, 3.444], [6.104, 9.633, 10.049]], "O": [[2.47, 3.569, 8.1], [1.789, 8.873, 3.284], [1.944, 4.497, 0.187], [1.653, 3.36, 5.766], [9.133, 3.128, 0.201], [0.737, 6.955, 4.095], [2.845, 6.02, 4.732], [8.924, 7.554, 5.384], [8.639, 6.404, 10.035], [0.154, 1.22, 2.059], [1.93, 2.041, 10.076], [6.605, 8.504, 3.777], [9.34, 0.506, 8.945]], "Si": [[6.553, 4.588, 6.188], [9.727, 10.061, 1.831], [2.621, 2.55, 6.858], [7.877, 3.149, 1.167], [1.41, 7.035, 7.846], [8.65, 5.848, 1.501], [10.101, 2.563, 3.069], [2.863, 3.498, 9.677], [3.764, 0.521, 5.235], [4.027, 8.358, 6.779], [4.999, 2.494, 0.11], [5.443, 0.116, 8.675], [5.312, 7.512, 3.908], [7.302, 2.489, 4.079], [6.663, 0.324, 0.944], [1.704, 9.912, 7.238], [2.872, 0.619, 9.96], [4.021, 6.805, 1.708], [9.448, 4.699, 7.054], [5.317, 8.122, 9.59], [9.369, 8.644, 6.835], [6.24, 4.771, 3.01], [8.523, 5.877, 4.646], [1.605, 8.834, 10.253], [7.714, 6.705, 8.553], [9.699, 7.821, 3.846], [9.203, 0.306, 4.646], [1.381, 4.946, 1.654], [3.944, 6.057, 5.989], [0.336, 2.326, 6.129], [5.757, 1.637, 6.31], [8.994, 9.5, 9.767], [0.024, 6.175, 9.779], [6.393, 10.116, 3.869], [2.282, 7.27, 3.541], [4.759, 1.755, 2.722], [3.088, 9.632, 2.641]]}}, "structure_relaxed_by_dft": {"cubic_cell_side_angstrom": 10.327, "positions_angstrom": {"Mg": [[10.255, 2.231, 9.284], [1.184, 4.863, 4.573], [4.711, 5.53, 8.651], [8.322, 1.312, 7.462], [2.075, 1.94, 2.002]], "N": [[4.774, 8.979, 8.12], [4.029, 1.958, 6.189], [1.435, 1.253, 6.929], [3.962, 8.135, 2.999], [8.718, 6.632, 3.056], [5.81, 3.045, 3.305], [8.242, 10.062, 0.986], [9.67, 2.984, 7.353], [4.88, 7.442, 5.552], [3.332, 0.81, 3.554], [6.923, 2.861, 5.768], [2.628, 9.916, 1.008], [3.918, 2.331, 1.439], [5.674, 0.298, 2.386], [10.256, 5.627, 1.079], [1.315, 7.274, 9.558], [6.617, 2.071, 0.558], [7.695, 0.805, 4.039], [5.213, 6.107, 2.821], [9.659, 4.905, 5.366], [4.935, 4.85, 6.613], [1.052, 3.668, 2.768], [6.395, 1.092, 7.725], [5.449, 0.29, 5.168], [0.04, 9.108, 0.536], [2.445, 6.198, 2.167], [0.732, 8.426, 7.029], [4.469, 3.925, 9.76], [3.011, 9.578, 6.117], [7.807, 5.331, 7.349], [0.179, 5.702, 8.065], [3.077, 6.868, 7.294], [4.326, 1.212, 9.399], [2.065, 9.841, 8.919], [6.941, 5.249, 4.593], [9.1, 10.148, 6.217], [10.142, 1.766, 4.6], [4.116, 7.403, 0.19], [8.465, 2.944, 2.836], [6.169, 6.814, 9.002], [7.285, 4.791, 1.567], [8.578, 8.263, 8.354], [9.615, 9.427, 3.443], [6.097, 9.627, 10.044]], "O": [[2.48, 3.576, 8.085], [1.793, 8.862, 3.298], [1.905, 4.497, 0.173], [1.648, 3.366, 5.753], [9.128, 3.149, 0.195], [0.734, 6.931, 4.079], [2.841, 6.017, 4.739], [8.917, 7.548, 5.387], [8.623, 6.383, 10.019], [0.156, 1.219, 2.049], [1.924, 2.043, 10.062], [6.605, 8.49, 3.766], [9.348, 0.507, 8.944]], "Si": [[6.549, 4.575, 6.188], [9.723, 10.045, 1.83], [2.627, 2.557, 6.84], [7.866, 3.16, 1.158], [1.414, 7.02, 7.842], [8.628, 5.854, 1.496], [10.09, 2.566, 3.065], [2.846, 3.507, 9.667], [3.757, 0.518, 5.233], [4.038, 8.354, 6.766], [4.993, 2.502, 0.111], [5.444, 0.125, 8.67], [5.318, 7.489, 3.903], [7.301, 2.484, 4.067], [6.661, 0.328, 0.948], [1.699, 9.898, 7.229], [2.871, 0.616, 9.946], [4.02, 6.804, 1.701], [9.432, 4.683, 7.048], [5.31, 8.12, 9.578], [9.363, 8.638, 6.838], [6.23, 4.766, 3.008], [8.503, 5.868, 4.646], [1.613, 8.816, 10.245], [7.706, 6.697, 8.544], [9.692, 7.812, 3.841], [9.192, 0.304, 4.642], [1.372, 4.953, 1.654], [3.948, 6.043, 5.992], [0.334, 2.32, 6.124], [5.762, 1.634, 6.301], [8.994, 9.487, 9.761], [0.029, 6.164, 9.775], [6.385, 10.102, 3.861], [2.288, 7.256, 3.542], [4.749, 1.753, 2.729], [3.086, 9.629, 2.641]]}}, "run_times": ["melt and quench on the learned potential PET-MAD-S 1.6 (with VASP's single points, to correct its pressure), 6 runs (99 atoms): 6,623 to 7,190 s each on 4 vCPUs (AMD EPYC).", "r²SCAN+rVV10 relaxation in VASP, 6 runs (99 atoms): 266 to 1,643 s each on 16 vCPUs (AMD EPYC, Intel Xeon).", "r²SCAN response to a field in VASP, 4 runs (99 atoms): 494 to 796 s each on 16 vCPUs (AMD EPYC, Intel Xeon).", "r²SCAN+rVV10 force constants in VASP, 4 runs (99 atoms): 451 to 602 s each on 16 vCPUs (AMD EPYC, Intel Xeon).", "r²SCAN+rVV10 elastic constants in VASP, 6 runs (99 atoms): 634 to 1,501 s each on 16 vCPUs (AMD EPYC).", "HSE06 levels in VASP, 4 runs (99 atoms): 70 to 206 s each on 16 vCPUs (AMD EPYC, Intel Xeon).", "r²SCAN optical spectrum in VASP, 4 runs (99 atoms): 456 to 624 s each on 16 vCPUs (AMD EPYC)."]}